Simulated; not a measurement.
{"formula": "LaScS3", "space_group": "Pnma", "property": "Seebeck coefficient against doping and temperature", "of": {"carriers": "holes"}, "method": {"name": "Boltzmann equation at a constant relaxation time, on HSE06's bands with spin–orbit coupling, as our own script fitted them to its levels and r²SCAN's", "program": "The DFT code and BoltzTraP2 26.3.1", "known_error": "In our only tests with gaps over 1 eV in r²SCAN, on three oxides and TiCoSb, whose gaps reach 2.2 eV, it fell short of all 14 measured coefficients, typically by a third."}, "notes": ["BoltzTraP2 interpolated the bands from 134 k-points that symmetry leaves distinct, and misses further points near the edges by about 3 meV.", "Each mass is that of one parabolic band with as many holes and the same conductivity or Seebeck coefficient.", "The values without an axis are for grains of all orientations side by side.", "While one sign of carrier conducts, the coefficient depends on how the relaxation time changes with energy, and not on its length. The second set of values has scattering in proportion to the density of states, which in doped crystals missed measurements by more, nearly always falling short, and sometimes had the wrong sign.", "Doping only moves the Fermi level in the static crystal's bands, which is crude at 10²¹ per cm³. Phonon drag and polarons are left out, and whether the crystal can be so doped or so heated isn't calculated.", "The remaining notes are on the crystal's structure and ground state.", "The gap in r²SCAN is typically 20 to 30% too narrow, by our tests."], "values": {"net_doping_per_cm3": [1e+18, 1e+19, 1e+20, 1e+21], "seebeck_coefficient_microvolt_per_K": {"300 K": [433, 242, 98, 47], "600 K": [554, 358, 187, 86], "900 K": [638, 441, 256, 117]}, "seebeck_coefficient_with_scattering_by_density_of_states_microvolt_per_K": {"300 K": [368, 179, 36, 7], "600 K": [465, 269, 95, 12], "900 K": [532, 335, 150, 26]}, "seebeck_coefficient_by_axis_microvolt_per_K": {"a": {"300 K": [443, 253, 117, 59], "600 K": [585, 390, 219, 105], "900 K": [675, 478, 291, 138]}, "b": {"300 K": [427, 235, 84, 33], "600 K": [532, 336, 161, 59], "900 K": [604, 408, 222, 85]}, "c": {"300 K": [442, 252, 116, 53], "600 K": [580, 385, 213, 99], "900 K": [666, 469, 282, 132]}}, "conductivity_over_relaxation_time_1e18_per_ohm_m_s": {"300 K": [0.048, 0.47, 3.8, 25], "600 K": [0.038, 0.38, 3.4, 23], "900 K": [0.031, 0.3, 2.9, 21]}, "conductivity_over_relaxation_time_by_axis_1e18_per_ohm_m_s": {"a": {"300 K": [0.027, 0.27, 2.5, 25], "600 K": [0.025, 0.25, 2.5, 24], "900 K": [0.024, 0.24, 2.4, 22]}, "b": {"300 K": [0.091, 0.88, 6.7, 29], "600 K": [0.065, 0.64, 5.3, 26], "900 K": [0.046, 0.46, 4.1, 23]}, "c": {"300 K": [0.026, 0.25, 2.3, 21], "600 K": [0.024, 0.24, 2.3, 20], "900 K": [0.022, 0.22, 2.1, 18]}}, "fermi_level_below_the_valence_band_top_eV": {"300 K": [-0.07, 0.0, 0.1, 0.31], "600 K": [-0.2, -0.08, 0.07, 0.29], "900 K": [-0.37, -0.19, 0.01, 0.26]}, "conductivity_mass_in_electron_masses": {"300 K": [0.59, 0.6, 0.73, 1.1], "600 K": [0.74, 0.75, 0.84, 1.2], "900 K": [0.92, 0.93, 0.99, 1.3]}, "seebeck_mass_in_electron_masses": {"300 K": [0.63, 0.63, 0.75, 1.6], "600 K": [0.8, 0.81, 0.93, 1.5], "900 K": [1.0, 1.0, 1.1, 1.5]}, "highest_power_factor_over_relaxation_time_1e10_W_per_m_K2_s": {"300 K": 5.5, "600 K": 17, "900 K": 29}, "doping_at_that_power_factor_per_cm3": {"300 K": 9e+20, "600 K": 9e+20, "900 K": 8e+20}, "seebeck_coefficient_at_that_power_factor_microvolt_per_K": {"300 K": 49, "600 K": 92, "900 K": 129}, "with_a_coefficient_of_at_least_100_microvolt_per_K": {"highest_power_factor_over_relaxation_time_1e10_W_per_m_K2_s": {"300 K": 3.6, "600 K": 17}, "doping_at_that_power_factor_per_cm3": {"300 K": 9e+19, "600 K": 7e+20}, "seebeck_coefficient_at_that_power_factor_microvolt_per_K": {"300 K": 100, "600 K": 100}}, "gap_of_these_bands_eV": 2.77}, "structure": {"cell": {"a": 7.205, "b": 9.639, "c": 6.588}, "sites": [["La", "4c", 0.0929, 0.25, 0.4677], ["Sc", "4a", 0, 0, 0], ["S", "4c", 0.468, 0.25, 0.6172], ["S", "8d", 0.1897, 0.558, 0.6825]], "relaxed_in": "r²SCAN", "starting_structure": "a calculated one from the Materials Project"}, "ground_state": {"method": "r²SCAN", "program": "dft", "energy_above_hull_meV_per_atom": 0, "magnetic_order": "none"}, "notes_on_the_results": {"notes": ["The bands are r²SCAN's, corrected by a fit to HSE06's own levels at 47 k-points. Near the edges the fit misses a point that is left out of it by about 11 meV, on average.", "The bands have a gap of 2.77 eV, against a gap of 2.05 eV in r²SCAN with spin–orbit coupling. HSE06 places f bands only roughly, so these results would be unreliable if the narrow f bands of La lay near a band edge, which this calculation doesn't tell.", "Within 0.3 eV of their top, the valence bands have maxima at Γ (one valley), at Γ (one valley, 0.14 eV lower) and at Γ (one valley, 0.25 eV lower). Near the conduction band's bottom the fit misses one of HSE06's own levels by 50 meV.", "The highest power factor is sought among the dopings of 10¹⁷ to 10²¹ per cm³ that give the coefficient the carriers' own sign, and leave the Fermi level within 0.5 eV of the gap. At 300 and 600 K its coefficient is under 100 μV/K in size, so the carriers' own conduction of heat would leave a poor thermoelectric."]}, "run_times": {"this_property": ["r²SCAN+SOC single point with band energies, 7 runs (20 atoms, 24 k-points): from 18 s (bands at 5 k-points) to 44 s (bands at 42 k-points) on 16 vCPUs (AMD EPYC), summing to 3.6 min.", "Gaussian-process model of a hybrid's correction to the bands, 4 runs: 1 to 3 s each on 4 vCPUs (AMD EPYC), summing to 9 s.", "HSE06+SOC single point with band energies, 3 runs (20 atoms, 8 k-points, light settings): from 1.7 min (bands at 12 k-points) to 2.0 min (bands at 18 k-points) on 32 vCPUs (AMD EPYC), summing to 5.6 min.", "BoltzTraP2, band interpolation and Boltzmann transport (20 atoms, 21 bands, 134 irreducible k-points): 5 s on 4 vCPUs (AMD EPYC).", "BoltzTraP2, band interpolation and search for valleys (20 atoms, 21 bands, 134 irreducible k-points): 3 s on 4 vCPUs (AMD EPYC).", "Together these used 4.0 vCPU-hours."]}}